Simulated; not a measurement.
{"formula": "La3YAl2", "space_group": "Pmc2_1", "property": "electric field gradients and quadrupole couplings", "method": {"name": "r²SCAN", "program": "dft", "known_error": "In our tests on 74 crystals, 83 quadrupole couplings of various elements lay typically 10% from the measured ones, and within 25% four times in five, though small ones can be far off."}, "notes": ["The gradients are for atoms at rest. Vzz is the tensor's principal value of largest size. A coupling is the size of eQVzz/h, for the isotope's tabulated quadrupole moment Q (Stone, IAEA, INDC(NDS)-0833, 2021). A site's number counts its element's sites in the structure's order.", "At La1, La2, La3 and Y, a coarser mesh of k-points may change the gradient by up to a quarter, or by 0.04 × 10²¹ V/m² where it is small."], "caution": "Some of these results are doubtful; see the notes after them.", "structure": {"cell": {"a": 5.294, "b": 9.922, "c": 6.835}, "sites": [["La", "2a", 0, 0.0505, 0], ["La", "2a", 0, 0.3308, 0.328], ["La", "2b", 0.5, 0.1747, 0.7275], ["Y", "2b", 0.5, 0.4504, 0.0425], ["Al", "2a", 0, 0.3569, 0.8162], ["Al", "2b", 0.5, 0.1525, 0.2375]], "relaxed_in": "r²SCAN", "starting_structure": "a calculated one from the Alexandria database"}, "values": {"sites": {"La1": {"Vzz_1e21_V_per_m2": 12.0, "asymmetry": 0.09, "isotope": "139La", "quadrupole_coupling_size_MHz": 59.6, "highest_NQR_line_MHz": 12.8}, "La2": {"Vzz_1e21_V_per_m2": -1.65, "asymmetry": 0.82, "isotope": "139La", "quadrupole_coupling_size_MHz": 8.24, "highest_NQR_line_MHz": 1.64}, "La3": {"Vzz_1e21_V_per_m2": 6.45, "asymmetry": 0.29, "isotope": "139La", "quadrupole_coupling_size_MHz": 32.1, "highest_NQR_line_MHz": 6.82}, "Y": {"Vzz_1e21_V_per_m2": 1.67, "asymmetry": 0.3}, "Al1": {"Vzz_1e21_V_per_m2": 0.62, "asymmetry": 0.79, "Vzz_axis": "at 74° to its shortest bond (to La)", "isotope": "27Al", "quadrupole_coupling_size_MHz": 2.2, "highest_NQR_line_MHz": 0.604}, "Al2": {"Vzz_1e21_V_per_m2": -0.83, "asymmetry": 0.65, "Vzz_axis": "along a", "isotope": "27Al", "quadrupole_coupling_size_MHz": 2.95, "highest_NQR_line_MHz": 0.826}}}, "ground_state": {"method": "r²SCAN", "program": "dft", "energy_above_hull_meV_per_atom": 29, "magnetic_order": "none"}, "notes_on_the_results": {"notes": ["By Löwdin's projections, Al1's p orbital along the axis of Vzz holds 0.77 electrons, and the two across it 0.81 each on average; Al2's p orbital along the axis of Vzz holds 0.78 electrons, and the two across it 0.77 each on average. These counts move charge from anions to cations, so they compare only between sites with like neighbours, and to about 0.03 electron. In our tests an imbalance of under 0.2 electron followed the gradient poorly.", "Where the asymmetry is near 1, Vzz's sign and axis say little."]}, "run_times": {"this_property": ["r²SCAN single point with electric field gradients, 2 runs (12 atoms): 16 s (240 k-points) and 17 s (504 k-points) on 16 vCPUs (AMD EPYC).", "r²SCAN single point (12 atoms, 240 k-points): 21 s on 16 vCPUs (AMD EPYC).", "Together these used 14 vCPU-minutes."]}}